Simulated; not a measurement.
{"formula": "Cs2KPaS4", "space_group": "P2/m", "property": "electric field gradients and quadrupole couplings", "method": {"name": "r²SCAN+rVV10", "program": "dft", "known_error": "In our tests on 74 crystals, 83 quadrupole couplings of various elements lay typically 10% from the measured ones, and within 25% four times in five, though small ones can be far off."}, "notes": ["The gradients are for atoms at rest. Vzz is the tensor's principal value of largest size. A coupling is the size of eQVzz/h, for the isotope's tabulated quadrupole moment Q (Stone, IAEA, INDC(NDS)-0833, 2021). A site's number counts its element's sites in the structure's order. The gradients are calculated with harder PAW data than usual, which can change the gradients at elements other than Pa by about a tenth.", "Spin–orbit coupling is left out, which can move the gradients at and beside Pa. In our tests it moved some heavy elements' by next to nothing, and Bi's in Bi₂Se₃ by over half.", "The remaining notes are on the crystal's structure and ground state.", "Few compounds of Pa have been made, so a missing competing phase is likelier than usual.", "The gap in r²SCAN+rVV10 is typically 20 to 30% too narrow, by our tests.", "With spin–orbit coupling a gap in r²SCAN+rVV10 is usually too narrow, so it needn't be nearer the real one than the gap without."], "caution": "Some of these results are doubtful; see the notes after them.", "structure": {"cell": {"a": 7.636, "b": 4.221, "c": 8.289, "beta": 107.1}, "sites": [["Cs", "1a", 0, 0, 0], ["Cs", "1e", 0.5, 0.5, 0], ["K", "1f", 0, 0.5, 0.5], ["Pa", "1g", 0.5, 0, 0.5], ["S", "2m", 0.2877, 0, 0.6868], ["S", "2n", 0.3057, 0.5, 0.3176]], "relaxed_in": "r²SCAN+rVV10", "starting_structure": "a calculated one from the Alexandria database"}, "values": {"sites": {"Cs1": {"Vzz_1e21_V_per_m2": -11.0, "asymmetry": 0.36, "isotope": "133Cs", "quadrupole_coupling_size_MHz": 0.915, "highest_NQR_line_MHz": 0.194}, "Cs2": {"Vzz_1e21_V_per_m2": -18.7, "asymmetry": 0.38, "isotope": "133Cs", "quadrupole_coupling_size_MHz": 1.55, "highest_NQR_line_MHz": 0.327}, "K": {"Vzz_1e21_V_per_m2": -2.01, "asymmetry": 0.85, "isotope": "39K", "quadrupole_coupling_size_MHz": 2.94, "highest_NQR_line_MHz": 1.64}, "Pa": {"Vzz_1e21_V_per_m2": 31.1, "asymmetry": 0.86, "Vzz_axis": "at 90° to its shortest bond (to S)"}, "S1": {"Vzz_1e21_V_per_m2": -1.14, "asymmetry": 0.52, "isotope": "33S", "quadrupole_coupling_size_MHz": 1.91, "highest_NQR_line_MHz": 0.997}, "S2": {"Vzz_1e21_V_per_m2": -3.79, "asymmetry": 0.06, "isotope": "33S", "quadrupole_coupling_size_MHz": 6.35, "highest_NQR_line_MHz": 3.18}}}, "ground_state": {"method": "r²SCAN+rVV10", "program": "dft", "energy_above_hull_meV_per_atom": 0, "magnetic_order": "none"}, "notes_on_the_results": {"notes": ["Where the asymmetry is near 1, Vzz's sign and axis say little."]}, "run_times": {"this_property": ["r²SCAN+rVV10 single point with electric field gradients (8 atoms, 144 k-points, 800 eV cutoff): 4.6 min on 4 vCPUs (Intel Xeon)."]}}